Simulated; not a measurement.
{"formula": "NiRu2B2", "space_group": "P4/mbm", "property": "optical response and colour of a metal", "method": {"name": "r²SCAN", "program": "dft", "known_error": "In our tests on 21 metals, its reflectance near 633 nm missed the measured one by 4 percentage points in the median, but by 19 to 28 in copper, TiN and AuAl₂, and in an earlier test by 38 in VN."}, "notes": ["The spectrum is that of independent particles, without local fields or spin–orbit coupling. The free electrons' damping isn't calculated, but taken as 0.1 eV. The transitions between bands are smeared by 0.1 eV, and their lifetimes, which would smooth peaks and dips, are left out.", "A reflectance is a flat surface's at normal incidence, and the colour is that of its mirror reflection in daylight. They and ε are means over polarisations. The film is free-standing and has that mean ε, and the sunlight is AM1.5G. The sphere is far smaller than the wavelength, and a value for a range is a mean over photon energy.", "The lowest plasmon is taken as the first energy at which ε₁ rises through zero with an ε₂ under 2, or under 5 if that zero is sharp."], "values": {"unscreened_plasma_energy_of_free_electrons_eV": 3.89, "least_unscreened_plasma_energy_over_polarisations_eV": 3.79, "polarisation_of_plasmon_and_onset": "none, as they are those of the mean ε", "lowest_plasmon_eV": null, "interband_onset_eV": null, "reflectance_percent": {"450 nm": 62, "550 nm": 66, "633 nm": 67, "650 nm": 67}, "permittivity_at_633_nm": {"ε1": -9.7, "ε2": 35}, "interband_ε2": {"0.5 eV": 72, "0.75 eV": 62, "1 eV": 50, "1.25 eV": 54, "1.5 eV": 52, "2 eV": 34, "3 eV": 13, "5 eV": 9.7}, "plasmonic_quality_−ε1/ε2_at_633_nm": 0.27, "colour_CIELAB": {"L*": 85, "a*": -1, "b*": 3, "C*": 3}, "sunlight_absorbed_by_an_opaque_piece_percent": 35, "daylight_through_a_10_nm_film_percent": 14, "width_of_hyperbolic_range_eV": 0.0, "absorption_of_a_small_sphere_in_water_um2_per_um3": {"400 to 700 nm": 12, "700 to 1350 nm": 2.9}, "mean_interband_ε2_from_800_to_2500_nm": 57}, "structure": {"cell": {"a": 5.362, "c": 3.349}, "sites": [["Ni", "2a", 0, 0, 0], ["Ru", "4h", 0.1746, 0.6746, 0.5], ["B", "4g", 0.3777, 0.8777, 0]], "relaxed_in": "r²SCAN", "starting_structure": "a calculated one from the Alexandria database"}, "ground_state": {"method": "r²SCAN", "program": "dft", "energy_above_hull_meV_per_atom": 81, "magnetic_order": "none"}, "notes_on_the_results": {"notes": ["The free electrons' plasma energy is 3.89 eV (3.8 across c and 4.1 along c). The mean ε₁ first rises through zero at 0.56 eV, but with an ε₂ of 81 that is too damped to count as a plasmon. The mean ε has no plasmon up to 24 eV.", "Up to 8 eV, the mean ε₂ of the transitions between bands has a local peak of 16 at 3.7 eV. It is already over 1 at 0.3 eV, the lowest energy that is looked at, so no onset is given.", "At 633 nm, depending on the polarisation, it reflects 65% across c and 71% along c, a contrast of 6 points.", "The absorption of a small sphere of it in water has no strong, clear peak between 0.5 and 5 eV, but rises to 52 μm² per μm³ by 5 eV. The sphere's plasmon needs ε₁ near −3.5 and a small ε₂.", "From 4.01 eV to 5.50 eV, ε₁ is negative for one polarisation and positive for another, and that is the widest of several such stretches. But to count as hyperbolic it has to be larger in size than ε₂ in both, and no such range is 0.05 eV wide. Within that stretch it comes nearest at 4.67 eV, where ε is −3.7 + 11i across c and 3.4 + 9.8i along c."]}, "run_times": {"this_property": ["r²SCAN single point with independent-particle optics (10 atoms, 576 k-points, 144-point k-mesh for the optics, 122 bands, k·p interpolation between the k-points): 64 s on 4 vCPUs (Intel Xeon)."]}}